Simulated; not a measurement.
{"formula": "Ba2PdHfO6", "space_group": "Fm-3m", "property": "refractive index and optical absorption", "method": {"name": "r²SCAN by independent particles, moved to HSE06's gap, without excitons, local fields, phonons or spin–orbit coupling", "program": "dft", "known_error": "In our tests on 54 crystals with direct gaps over 1.2 eV, it missed the refractive index measured below the gap by 3% on average, while Abbe numbers were about a quarter too high, and absorption near the edge was often only half the measured."}, "notes": ["If this gap lies between the filled and the empty d levels of Pd, excitations within that shell can absorb light far below it.", "The onsets share the error of HSE06's gap. We have no test on such crystals, and in our tests on nine compounds of Pd, Pt or Ir without moments, none an oxide, fluoride or chloride, HSE06 missed the measured gap by 0.3 eV on average, either way.", "The remaining notes are on the crystal's structure and ground state.", "In our tests on compounds of Rh, Ir, Pd, Pt or Au with oxygen or a halogen, the gap in r²SCAN was typically 30 to 50% narrower than HSE06's, which may itself be too wide."], "values": {"refractive_index_at_long_wavelengths": 2.35, "electronic_permittivity": 5.52, "refractive_index_at_589_nm": 2.48, "abbe_number": 12, "onset_of_direct_absorption_at_1_per_μm_eV": 2.98, "onset_above_band_gap_eV": 0.09, "onset_of_direct_absorption_at_10_per_μm_eV": 3.39, "direct_absorption_at_589_nm_per_μm": 0, "efficiency_of_an_ideal_solar_cell_0.5_μm_thick_by_direct_absorption_percent": 4.8}, "structure": {"cell": {"a": 8.168}, "sites": [["Ba", "8c", 0.25, 0.25, 0.25], ["Pd", "4a", 0, 0, 0], ["Hf", "4b", 0.5, 0.5, 0.5], ["O", "24e", 0.2469, 0, 0]], "relaxed_in": "r²SCAN", "starting_structure": "a calculated one from the Alexandria database"}, "ground_state": {"method": "r²SCAN", "program": "dft", "energy_above_hull_meV_per_atom": 25, "magnetic_order": "none"}, "notes_on_the_results": {"notes": ["Every transition is moved up by 1.37 eV, which makes the least direct gap 2.89 eV, as in HSE06. That is also its band gap.", "The transition across r²SCAN's least direct gap, at X, is forbidden or nearly so: its Kane energy 2|p|²/m is under 0.01 eV. The first transition at that point whose mean Kane energy is 1 eV or more lies 1.05 eV higher.", "Up to 10 eV, the mean ε₂, smoothed, has peaks of 6.8 at 4.0 eV, 7.6 at 5.1 eV, 5.5 at 6.1 eV and 6.0 at 8.4 eV.", "Sunlight (AM1.5G) offers 2.5 mA/cm² above the band gap of 2.89 eV, of which a film 500 nm thick on a mirror, with no reflection at its front, absorbs 2.0. With only the radiative loss of a perfect absorber with that gap, a film's efficiency would be 4.8%."]}, "run_times": {"this_property": ["HSE06 single point (10 atoms, 4×4×4 k-mesh): 9 s on 16 vCPUs (AMD EPYC).", "r²SCAN single point with independent-particle optics, 2 runs (10 atoms, 5×5×5 k-mesh): 8 s (1 k-point for the optics, 35 empty bands) and 67 s (51 empty bands) on 4 vCPUs (AMD EPYC).", "Together these used 7.4 vCPU-minutes."]}}